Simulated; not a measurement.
{"what": "Modifying a surface, as before an etch: added Cl, on bare HfN(100)", "coverage": "1 Cl atom in the cell, which is 1.2 per nm², or 1/8 for each (1×1) cell of the unreconstructed face", "series": "The coverage changes, through 1, 2, 4, 6, 8, 12 and 16 in the cell.", "method": "Plane-wave PAW DFT in our DFT code, with a smooth cutoff centred on 570 eV, a shifted 4×4 mesh, a dipole correction, and Gaussian smearing of 0.2 eV, extrapolated to zero. Slabs and gases were relaxed in r²SCAN+rVV10. RPBE and rev-vdW-DF2 are single points on the r²SCAN+rVV10 structures and lattice, and of those only rev-vdW-DF2 has dispersion. The cell keeps the untreated lattice, so a modified layer can be strained. Energies have no zero-point, thermal or spin–orbit terms, and none is a barrier. Each slab's energy had a search for lower electronic states, spin-polarised ones included. Each gas is the lowest of a few shapes, in each functional's own lowest spin, which needn't be the measured ground state.", "starting_surface": "Hf₃₂N₃₂, over 81.5 Å². The slab was cut from the bulk crystal, with 4 atomic layers. The lowest 2 are held at the bulk's places.", "search": "Basin hopping with short anneals, on the learned potentials PET-MAD-XS and PET-MAD-S (1.6), which have no spin, tried 6,367 structures, with the added atoms on the surface, in its bonds and beneath it. The lowest structures with other added elements were also tried here, first on a learned potential. The surface's own atoms could move, but none was added or lost. A structure didn't count if a molecule had come off, if two like added atoms had bonded, if one lay among the held atoms, or if it stood over 6 Å above the starting top. DFT calculated 1 of them and relaxed 1, with PET-MAD-S choosing the optimiser's steps. DFT ranked them without spin, apart from the few that had a search for lower states. The lowest in this cell needn't be the real surface's form, nor one that it can reach.", "known_errors": "This surface's values haven't been checked against measurements. On elemental metals, r²SCAN+rVV10 overbound 14 measured adatoms by a mean 12% of their bonds (0.41 eV), and RPBE erred by 5%. Against nine measured enthalpies of reactions among main-group gases, the bare electronic energies were off by a mean 2% (0.16 eV) in r²SCAN+rVV10, 8% in RPBE, 5% in rev-vdW-DF2 and 2% in HSE06. Against four of tungsten's fluorides, which also lack spin–orbit coupling, r²SCAN+rVV10 overbound by a mean 7% (0.9 eV). Removal energies haven't been checked against measurements, and aren't etch rates. They can jump by several eV between coverages, with how well the hole heals. Of about 1,600 whose remaining atoms another calculation also reached, a fifth were over 10% lower with the rest in its lowest known form. RPBE's removal energies can be far below the others'. In one test each on Si, TiN and HfO₂, relaxing the slabs in RPBE at its own volume raised them by 1, 5 and 19% (up to 0.65 eV), which closed under a fifth of that difference. A second search, twice as hard and from another seed, ended over 0.05 eV a cell above or below the first in 3 of 78 plain overlayers, and in 33 of 76 rebuilt layers. Those 33 differed by a median 3% of the mean reaction energy (0.04 eV), and four by over 10%. On the same structures and one k-point, VASP differed from our DFT code by a mean 0.7% in both 173 reaction energies (0.01 eV) and 100 removal energies (0.03 eV).", "lowest_structure_in_r²SCAN+rVV10": "The added atoms lie on the surface, and break none of its back bonds.", "reaction_energies_eV (negative is downhill)": [{"reaction": "1/2 Cl₂(g) → Cl(surface)", "mean_from_the_starting_surface": {"r²SCAN+rVV10": -3.78, "RPBE": -3.17, "rev-vdW-DF2": -3.36}, "methods_on_its_sign": "they agree"}, {"reaction": "Cl(g) → Cl(surface)", "mean_from_the_starting_surface": {"r²SCAN+rVV10": -5.09, "RPBE": -4.46, "rev-vdW-DF2": -4.78}, "methods_on_its_sign": "they agree"}, {"reaction": "HCl(g) → Cl(surface) + 1/2 H₂(g)", "mean_from_the_starting_surface": {"r²SCAN+rVV10": -2.82, "RPBE": -2.26, "rev-vdW-DF2": -2.5}, "methods_on_its_sign": "they agree"}], "taking_off_an_atom": {"about": "The energy to take one atom of the surface into the gas, alone or with ligands from within 5 Å. PET-MAD-S ranked up to 12 unlike atoms that have enough within that reach, mostly with only their own and the nearest others, and DFT relaxed what the easiest of those left behind. That had no further search, so each value is an upper bound on its reaction's energy in this cell. A lone atom was taken from a modified site. Bonds and moves are net changes, since a like atom can drop into the hole. Only these products were tried.", "from_this_surface": [{"leaves_as": "HfCl(g)", "its_unpaired_electrons_in_r²SCAN+rVV10": 1, "energy_eV": {"r²SCAN+rVV10": 8.62, "RPBE": 7.18, "rev-vdW-DF2": 8.38}, "methods_on_the_sign": "they agree", "bonds_cut": {"Hf–N": 5}, "its_ligands": "It had 1 of its 1 ligand already.", "atoms_tried": 2, "largest_move_of_the_rest_Å": 0.12}], "from_the_starting_surface": [{"leaves_as": "Hf(g)", "its_unpaired_electrons_in_r²SCAN+rVV10": 2, "energy_eV": {"r²SCAN+rVV10": 8.68, "RPBE": 7.59, "rev-vdW-DF2": 8.72}, "methods_on_the_sign": "they agree", "bonds_cut": {"Hf–N": 5}, "atoms_tried": 1, "largest_move_of_the_rest_Å": 0.16}]}, "the_modified_layer": {"about": "All in r²SCAN+rVV10, as means over each group. For the surface's own atoms, two numbers are the values before and after the modification. Bonds are judged by distance. A back bond joins two of the starting surface's atoms, other than H and terminal groups, and counts as broken once it's 25% longer or another atom has gone into it. ICOHP (more negative for a stronger covalent bond, and not a bond energy) and the bond order ICOBI come from our DFT code's own, still provisional projection, and compare only between bonds of the same elements. Bader's charges are left out where their basins are in doubt. Löwdin's depend on the projection, and show only trends.", "added_atoms": [{"atoms": "1 Cl, bonded to 1 Hf", "height_over_those_Å": 2.45, "Bader_charge_e": -0.75, "Löwdin_charge_e": -0.43, "Cl–Hf": {"length_Å": 2.447, "ICOHP_eV": -4.9, "ICOBI": 0.75}}], "lowest_and_highest_added_atom_over_the_starting_top_Å": [2.51, 2.51], "mean_distance_to_the_nearest_like_added_atom_Å": {"Cl": 9.03}, "the_surface's_atoms": [{"atoms": "1 Hf, bonded to 1 Cl of the added atoms", "rise_Å": 0.22, "Bader_charge_e": [2.04, 2.28], "change_of_Löwdin_charge_e": 0.1, "back_bonds_an_atom": {"before": 5.0, "kept": 5.0}, "kept_back_bonds": {"to": "N", "length_Å": [2.238, 2.276], "ICOHP_eV": [-4.08, -3.71], "ICOBI": [0.585, 0.514]}}], "broken_back_bonds_in_the_cell": 0}, "levels_eV": {"work_function_before_and_after": {"r²SCAN+rVV10": [2.45, 3.35], "RPBE": [2.22, 3.21], "rev-vdW-DF2": [2.84, 3.73]}, "its_change": {"r²SCAN+rVV10": 0.9, "RPBE": 0.99, "rev-vdW-DF2": 0.89}}, "other_structures": {"others_that_r²SCAN+rVV10_relaxed_to_within_0.01_to_0.2_eV_a_cell": 0}, "structure": {"about": "Relaxed in r²SCAN+rVV10, in Cartesian Å, and without its 32 deepest atoms.", "cell": [[9.03, 0.0, 0.0], [0.0, 9.03, 0.0], [0.0, 0.0, 26.0]], "added": ["Cl 2.26 6.77 11.35"], "others": ["Hf 2.26 6.77 8.90", "N 4.51 2.26 8.84", "N 6.77 9.02 8.84", "N 6.77 4.52 8.84", "N 0.01 2.26 8.84", "N 2.26 4.51 8.78", "N 9.02 6.77 8.78", "N 2.26 0.01 8.78", "N 4.52 6.77 8.78", "Hf 4.52 4.51 8.68", "Hf 4.52 0.01 8.68", "Hf 9.02 4.51 8.68", "Hf 9.02 0.01 8.68", "Hf 6.77 6.77 8.68", "Hf 2.26 2.26 8.68", "Hf 6.77 2.26 8.68", "N 2.26 6.77 6.59", "N 6.77 6.77 6.56", "N 2.26 2.26 6.56", "N 0.00 4.52 6.55", "N 4.51 4.52 6.55", "N 4.51 9.03 6.55", "N 0.00 9.03 6.55", "N 6.77 2.26 6.54", "Hf 6.77 9.03 6.51", "Hf 0.00 2.26 6.51", "Hf 4.51 2.26 6.51", "Hf 6.77 4.52 6.51", "Hf 0.02 6.77 6.50", "Hf 2.26 4.54 6.50", "Hf 4.50 6.77 6.50", "Hf 2.26 9.01 6.50"]}, "run_times": ["r²SCAN+rVV10 relaxation of the starting surface in our DFT code, with other functionals' single points (64 atoms): 7,246 s on 16 vCPUs (Intel Xeon).", "r²SCAN+rVV10 relaxations of a gas in our DFT code, with other functionals' single points, 6 runs (1 to 2 atoms): 29 to 4,116 s each on 8 vCPUs (AMD EPYC, AMD EPYC 9755, Intel Xeon).", "relaxations with the treatment undone, on the learned potential PET-MAD-S (1.6): 19 s on 32 vCPUs (AMD EPYC 9755).", "r²SCAN+rVV10 relaxations of the surfaces that products leave behind, in our DFT code, with other functionals' single points, 2 runs (63 atoms): 1,274 to 1,471 s each on 32 vCPUs (AMD EPYC, AMD EPYC 9755).", "basin hopping on the learned potentials PET-MAD-XS and PET-MAD-S (1.6), 2 runs (65 atoms): 548 to 612 s each on 16 vCPUs (AMD EPYC).", "r²SCAN+rVV10 relaxations of a coverage's candidates in our DFT code, with other functionals' single points (65 atoms): 1,109 s on 32 vCPUs (AMD EPYC).", "relaxations with a learned potential, and not DFT, 3 runs (65 atoms): 1 s each on one shared H100.", "a look for atoms to remove, on the learned potential PET-MAD-S (1.6): 17 s on 32 vCPUs (AMD EPYC 9755)."]}